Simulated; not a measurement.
{"formula": "Ta4W3Rh", "space_group": "Pmmm", "property": "Bader charges", "method": {"name": "r²SCAN, with Bader's analysis of the density", "program": "our DFT code", "known_error": "In our tests on over 100 crystals, our DFT code's and VASP's mean charges of an element differed by 0.01 e in the median, and by about 0.3 e at most, in perchlorates, where our DFT code's match a calculation with all the electrons."}, "notes": ["Sites are numbered by element in the order of the structure's list, and are given only where an element's atoms differ by 0.05 e or more.", "A Bader charge is not an oxidation state: in a salt it's usually smaller, and in an alloy it also counts how the atoms share the space.", "Our own script averages the atoms' charges, and gives any maximum of the density on a bond between two like atoms of a non-metal or metalloid to those atoms.", "Electrons between the atoms, as in an electride, count as an atom's unless the density has a maximum there.", "The values leave out spin–orbit coupling."], "values": {"mean_charges_e": {"Ta": 0.86, "W": -0.71, "Rh": -1.31}, "charges_of_unlike_sites_e": {"Ta1": 0.76, "Ta2": 0.96, "Ta3": 0.86}, "mean_basin_volumes_Å3": {"Ta": 14.4, "W": 18.7, "Rh": 18.8}}, "structure": {"cell": {"a": 3.229, "b": 4.547, "c": 9.032}, "sites": [["Ta", "1a", 0, 0, 0], ["Ta", "1c", 0, 0, 0.5], ["Ta", "2r", 0, 0.5, 0.25], ["W", "1f", 0.5, 0.5, 0], ["W", "2s", 0.5, 0, 0.2546], ["Rh", "1h", 0.5, 0.5, 0.5]], "relaxed_in": "r²SCAN", "starting_structure": "a calculated one from the Alexandria database"}, "ground_state": {"method": "r²SCAN", "program": "our DFT code", "energy_above_hull_meV_per_atom": 20, "magnetic_order": "none"}, "run_times": {"this_property": ["Our DFT code, r²SCAN single point with Bader charges (8 atoms, 640 k-points): 53 s on 4 vCPUs (AMD EPYC)."]}}